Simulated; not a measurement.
{"formula": "MgIn3Ga4", "space_group": "C2/m", "property": "Bader charges", "method": {"name": "r²SCAN, with Bader's analysis of the density", "program": "our DFT code", "known_error": "In our tests on over 100 crystals, our DFT code's and VASP's mean charges of an element differed by 0.01 e in the median, and by about 0.3 e at most, in perchlorates, where our DFT code's match a calculation with all the electrons."}, "notes": ["Sites are numbered by element in the order of the structure's list, and are given only where an element's atoms differ by 0.05 e or more.", "A Bader charge is not an oxidation state: in a salt it's usually smaller, and in an alloy it also counts how the atoms share the space.", "Our own script averages the atoms' charges, and gives any maximum of the density on a bond between two like atoms of a non-metal or metalloid to those atoms.", "Electrons between the atoms, as in an electride, count as an atom's unless the density has a maximum there."], "structure": {"cell": {"a": 21.342, "b": 3.069, "c": 5.66, "beta": 108}, "sites": [["Mg", "2a", 0, 0, 0], ["In", "2d", 0, 0.5, 0.5], ["In", "4i", 0.3422, 0, 0.1967], ["Ga", "4i", 0.2158, 0, 0.2881], ["Ga", "4i", 0.3892, 0, 0.7323]], "relaxed_in": "r²SCAN", "starting_structure": "a calculated one from the Alexandria database"}, "values": {"mean_charges_e": {"Mg": 1.48, "In": -0.04, "Ga": -0.34}, "charges_of_unlike_sites_e": {"In1": -0.36, "In2": 0.12, "Ga1": -0.07, "Ga2": -0.61}, "mean_basin_volumes_Å3": {"Mg": 7.7, "In": 26.8, "Ga": 22.0}}, "ground_state": {"method": "r²SCAN", "program": "our DFT code", "energy_above_hull_meV_per_atom": 105, "magnetic_order": "none"}, "run_times": {"this_property": ["Our DFT code, r²SCAN single point with Bader charges (8 atoms, 560 k-points): 10 s on 16 vCPUs (AMD EPYC)."]}}